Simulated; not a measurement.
{"film": "hydrogenated amorphous silicon nitride (SiN:H) with 20% H", "guest": "Al", "charge": "+1", "method": "Plane-wave PAW DFT in our DFT code, at Γ, in fixed periodic cells with one added atom of the guest. Many starts were proposed by a learned potential, and r²SCAN found every structure here, with a cutoff of 330 eV, coarse grids and a held total spin. Energies are single points at those structures, with a free spin and the program's search for lower electronic states, in r²SCAN, r²SCAN+rVV10 and PBEsol at 570 eV, and in HSE06 and DD-PBE0 at 510 eV. (The cutoffs are smooth, and the program's warnings quote their upper ends, 10% higher.) Another method may prefer another site, spin or path than r²SCAN's. DD-PBE0 is PBE0 with 1/ε∞ of exact exchange, here 0.28. A full shell with a wide gap was tested for a magnetic state only in r²SCAN. There is no spin–orbit coupling, and no thermal or zero-point term. A cell's highest filled and lowest empty Kohn–Sham levels are given where they lie at the guest, shifted for its images, which can put them outside the gap.", "cells": "The film is modelled by 5 periodic cells, with no surface, which were chosen from 12 for a low energy and a wide gap. Each was built from chosen groups, with no dangling bond, by Wooten, Winer and Weaire's bond switching on our own rough springs, at a chosen 2.5 g/cm³, so its chemistry is assumed, and a deposited film has more defects. The learned potential PET-MAD-S 1.6 then relaxed each, with or without a brief anneal, and kept whichever of 40 or more local disturbances lowered it, and r²SCAN+rVV10 relaxed it to zero stress. This record uses 4 of them. Once relaxed, the fourth has one twofold N.", "check_against_measurements": "This has only loose comparisons. r²SCAN's barrier of Cu⁺ is 31% over a tracer's 1.1 eV in a CVD nitride with 16% H (Gupta et al., Appl. Phys. Lett., 1992, where the charge is our assumption). Na⁺'s is nine times a fit to flat-band shifts, whose prefactor is too low for a hop in the bulk. In the method's main check, which it missed, singly charged ions' barriers in SiO₂ and As₂Se₃ were about a quarter too low.", "known_errors": "Cells' barriers scatter by a median 21% of their mean. A missed chain leaves a barrier too high, and a missed site too low. Searched twice as hard from another seed, 11 barriers under 2.8 eV moved by a mean of 7% (37% at worst). Higher ones are usually too high: 11 moved by a mean of 12% (39% at worst), mostly downwards. The RPA, at r²SCAN's structures, differed from 113 full shells' barriers by a mean of 4%, and VASP's r²SCAN from 14 barriers by 1%. In cells four times as large, 9 barriers at charge +1 moved by a mean of 1.4%, and 3 other saddles weren't found again. Real films have rarer and deeper traps, and other defects, than a few small cells do.", "film_alone": {"atoms_in_a_cell": {"Si": 44, "N": 62, "H": 26}, "density_g_per_cm3": 2.55, "r²SCAN_permittivity_at_Γ_as_a_median_of_three_cells": {"static": 6.71, "optical": 3.53}, "gap_at_Γ_eV": {"r²SCAN": 4.3, "r²SCAN+rVV10": 4.19, "PBEsol": 3.71, "HSE06": 5.17, "DD-PBE0": 6.19}, "flaws_summed_over_these_cells": {"N with 4 bonds": 1, "N with 2 bonds": 1}}, "definitions": "A cell's barrier is the highest top on the lowest chain of hops found that takes the guest from its lowest site to a site at least 10 Å away, and counts from the lowest site. The search, in r²SCAN, pulled the guest from the low sites in many directions, ran elastic bands between some of them, converged the saddles that mattered, and relaxed to both sides of each. The other methods were run only at the first site and r²SCAN's one or two highest tops, so they can miss their own highest. It's that atom's own barrier, with no field and no other defect. The charge is the whole cell's, and the barrier has no correction for its images. The film's strain energy is that of its atoms as they stand, with the guest taken away, over the untouched film. Its lasting change compares the last site with the first, each emptied and relaxed. Two of the film's atoms count as bonded up to 0.33 Å over their covalent radii's sum, unless both are Si, Ge, B or P and they share two or more N, O or C neighbours. A bond is listed as broken or made only if their distance also changes by over 0.5 Å, and a metal's contacts with metals, Si or Ge aren't listed.", "this_charge's_mean_energy_over_the_stablest_at_mid-gap_eV": {"r²SCAN": 0.0, "HSE06": 0.0}, "methods_spread_percent_of_r²SCAN's": 14, "methods_agree_on_the_cells'_order": true, "rates": {"about": "log₁₀ of the rate a second of such a move, from each method's mean barrier, with an assumed prefactor of 10¹³ a second, no field, and the film and the charge unchanged. An error of 0.2 eV is 1.5 powers of ten at 400 °C.", "100 °C": {"r²SCAN": -37.0, "r²SCAN+rVV10": -36.7, "PBEsol": -30.2, "HSE06": -34.8, "DD-PBE0": -35.2, "r²SCAN's_slowest_and_fastest_cells": [-44.0, -25.9]}, "400 °C": {"r²SCAN": -14.7, "r²SCAN+rVV10": -14.6, "PBEsol": -11.0, "HSE06": -13.5, "DD-PBE0": -13.7, "r²SCAN's_slowest_and_fastest_cells": [-18.6, -8.6]}}, "by_cell": {"cell 1": {"search": "8 paths that a learned potential proposed, 482 pulls (174 of them drawing together atoms of the film that had lost a bond) and 16 bands met 303 sites and 73 converged saddles, in 24,499 force calls, of which the last 7,580 gained little or nothing.", "r²SCAN": {"lowest_site": {"film's_bonds_changed": {"broken": {"Si–N": 4, "N–H": 2}, "made": {"Si–N": 5, "H–H": 1}}, "neighbours_Å": "N 1.80, N 1.83, N 1.94, N 2.23", "guest's_Bader_charge_e": 2.51, "cell's_moment_μB": 0, "film's_strain_energy_eV": 7.03, "atoms_within_3.6_Å_of_the_guest_xyz": "N 0.09 1.01 1.49; N -1.29 0.50 -1.20; N -0.14 -1.87 0.46; N 1.76 0.76 -1.14; H -0.74 1.34 1.95; Si 1.36 0.36 2.35; N 2.50 -0.10 1.12; Si -0.53 0.46 -2.70; N 0.47 -1.01 -2.69; Si 2.01 -0.75 -2.00; Si -2.84 -0.18 -1.11; Si 0.61 -2.38 1.97; Si -1.28 -2.91 -0.38; Si 3.08 1.08 -0.03; N -2.63 -1.91 -0.92; N 0.96 -1.11 3.18; H -2.52 1.95 1.51; H -0.22 3.48 0.87"}, "highest_top": {"distance_from_the_lowest_site_Å": 8.3, "film's_bonds_changed_since_then": {"broken": {"Si–N": 2, "H–H": 1}, "made": {"Si–N": 1, "N–H": 2}}, "neighbours_Å": "N 2.05", "guest's_Bader_charge_e": 1.01, "cell's_moment_μB": 0, "film's_strain_energy_eV": 1.77, "atoms_within_3.6_Å_of_the_guest_xyz": "N -0.17 -1.85 0.87; H 0.24 -1.39 1.71; H 1.92 1.24 -0.22; H 0.14 1.96 -1.57; N -1.59 -0.61 -1.87; N -1.40 -0.02 2.16; H -0.95 -1.37 -2.12; Si -1.81 -1.55 1.45; N 0.12 1.68 -2.56; N 2.61 1.97 0.04; N 1.33 1.74 2.45; Si -1.32 0.84 -2.96; N -3.16 -1.45 0.46; Si 0.98 -3.22 1.05"}, "hops": [{"top_eV": 1.65, "neighbours_at_the_top_Å": "N 1.83, N 1.90, N 1.90, N 2.15", "next_site_eV": 0.71, "neighbours_there_Å": "N 1.83, N 1.89, N 1.93, N 2.14", "guest_moves_Å": 0.2, "film's_largest_move_Å": 2.1}, {"top_eV": 2.79, "neighbours_at_the_top_Å": "N 1.77, N 1.87, N 1.92, N 2.36", "next_site_eV": 0.31, "neighbours_there_Å": "H 1.57, N 1.83, N 1.95, N 1.99", "guest_moves_Å": 1.7, "film's_largest_move_Å": 2.1, "lesser_sites_passed": 1}, {"top_eV": 2.27, "neighbours_at_the_top_Å": "H 1.70, N 1.91, N 1.98, N 2.06, N 2.39", "next_site_eV": 1.27, "neighbours_there_Å": "H 1.58, N 1.94, N 2.04, N 2.30, N 2.39, N 2.41", "guest_moves_Å": 2.2, "film's_largest_move_Å": 2.6, "lesser_sites_passed": 2}, {"top_eV": 4.03, "neighbours_at_the_top_Å": "H 1.74, N 2.02, N 2.25, N 2.34", "next_site_eV": 2.95, "neighbours_there_Å": "N 2.11, N 2.18, N 2.46", "guest_moves_Å": 1.9, "film's_largest_move_Å": 1.8, "lesser_sites_passed": 1}, {"top_eV": 3.75, "top_is": "the highest point of a pull or a band, as no saddle converged", "neighbours_at_the_top_Å": "N 2.17", "next_site_eV": 3.06, "neighbours_there_Å": "N 2.09, N 2.21", "guest_moves_Å": 3.7, "film's_largest_move_Å": 1.7}, {"top_eV": 4.22, "neighbours_at_the_top_Å": "N 2.05", "next_site_eV": 3.2, "neighbours_there_Å": "N 2.00, H 2.07, N 2.30", "guest_moves_Å": 6.7, "film's_largest_move_Å": 1.3, "lesser_sites_passed": 3}], "film's_bonds_changed_at_the_end": {"broken": {"Si–N": 2, "H–H": 1}, "made": {"Si–N": 1, "N–H": 2}}, "lasting_change_in_the_film_eV": -5.45}}, "cell 2": {"search": "12 paths that a learned potential proposed, 286 pulls (52 of them drawing together atoms of the film that had lost a bond) and 18 bands met 256 sites and 61 converged saddles, in 17,942 force calls, of which the last 7,315 gained little or nothing.", "r²SCAN": {"lowest_site": {"film's_bonds_changed": {"broken": {"N–H": 1}}, "neighbours_Å": "H 1.54, N 1.90, N 2.02, N 2.11, N 2.28", "guest's_Bader_charge_e": 2.45, "cell's_moment_μB": 0, "film's_strain_energy_eV": 6.24, "atoms_within_3.6_Å_of_the_guest_xyz": "H -1.28 -0.66 0.54; N 0.30 0.63 -1.76; N 1.11 -1.63 -0.43; N -0.25 2.08 0.29; N 1.28 0.41 1.84; H 1.93 -1.22 -0.87; H 2.19 0.61 1.35; Si 0.42 2.29 -1.49; Si 0.57 2.03 1.84; Si 0.23 -2.58 -1.70; Si -0.18 -0.07 -3.22; Si 1.80 -2.54 0.99; N 0.90 -2.26 2.45; N -0.72 -1.70 -2.92"}, "highest_top": {"distance_from_the_lowest_site_Å": 8.8, "film's_bonds_changed_since_then": {"made": {"N–H": 1}}, "neighbours_Å": "N 1.94, H 2.10, H 2.11", "guest's_Bader_charge_e": 1.06, "cell's_moment_μB": 0, "highest_filled_level": {"over_the_film's_valence_edge_eV": 0.57, "share_on_the_guest": 0.35}, "lowest_empty_level": {"over_the_film's_valence_edge_eV": 3.31, "share_on_the_guest": 0.31}, "film's_strain_energy_eV": 1.54, "atoms_within_3.6_Å_of_the_guest_xyz": "N -1.47 0.62 -1.09; H 2.08 0.30 -0.12; H -0.33 -0.60 2.00; H -1.48 1.60 -0.69; H 1.65 -1.64 -0.79; N 1.03 -2.45 -0.88; N -0.86 -1.29 2.56; H 1.00 2.57 1.39; Si -3.08 -0.03 -0.44; N -2.92 -0.11 1.30; Si -1.31 0.93 -2.87; H 0.24 3.17 -1.18; Si 3.53 0.38 0.24; H 0.74 0.44 3.48"}, "hops": [{"top_eV": 3.14, "neighbours_at_the_top_Å": "H 1.71, N 2.02, N 2.20, N 2.30", "next_site_eV": 2.39, "neighbours_there_Å": "N 2.15, N 2.21", "guest_moves_Å": 1.8, "film's_largest_move_Å": 2.1, "lesser_sites_passed": 2}, {"top_eV": 3.74, "neighbours_at_the_top_Å": "N 2.04, N 2.14, N 2.35, Si 2.45", "next_site_eV": 3.28, "neighbours_there_Å": "N 1.89, N 2.00, N 2.17, Si 2.40", "guest_moves_Å": 6.6, "film's_largest_move_Å": 1.9, "lesser_sites_passed": 4}, {"top_eV": 3.54, "neighbours_at_the_top_Å": "N 2.04, N 2.11, N 2.34, Si 2.44", "next_site_eV": 2.94, "neighbours_there_Å": "N 2.26, N 2.32", "guest_moves_Å": 2.5, "film's_largest_move_Å": 0.8}, {"top_eV": 3.65, "neighbours_at_the_top_Å": "N 2.02, N 2.38", "next_site_eV": 3.47, "neighbours_there_Å": "N 1.87, N 2.08, Si 2.55", "guest_moves_Å": 2.3, "film's_largest_move_Å": 0.9}, {"top_eV": 3.85, "neighbours_at_the_top_Å": "N 1.94, H 2.10, H 2.11", "next_site_eV": 2.55, "neighbours_there_Å": "N 1.80, N 2.10, Si 2.45", "guest_moves_Å": 0.9, "film's_largest_move_Å": 2.4}, {"top_eV": 3.54, "neighbours_at_the_top_Å": "N 2.29", "next_site_eV": 2.81, "neighbours_there_Å": "H 2.10, N 2.12, N 2.31, N 2.50", "guest_moves_Å": 3.0, "film's_largest_move_Å": 1.6}], "film's_bonds_changed_at_the_end": {"made": {"N–H": 1}}, "lasting_change_in_the_film_eV": -1.1}}, "cell 3": {"search": "10 paths that a learned potential proposed, 582 pulls (87 of them drawing together atoms of the film that had lost a bond) and 42 bands met 368 sites and 74 converged saddles, in 31,977 force calls, of which the last 952 gained little or nothing.", "r²SCAN": {"lowest_site": {"film's_bonds_changed": {"broken": {"Si–N": 3, "N–H": 2}, "made": {"Si–N": 3, "H–H": 1}}, "neighbours_Å": "N 1.79, N 1.85, N 2.01, N 2.04", "guest's_Bader_charge_e": 2.5, "cell's_moment_μB": 0, "film's_strain_energy_eV": 4.68, "atoms_within_3.6_Å_of_the_guest_xyz": "N 0.04 1.76 0.34; N 1.56 -0.67 0.73; N 0.59 -0.98 -1.66; N -0.96 -1.21 1.33; H 0.00 -1.82 -1.74; Si 0.77 -1.49 1.97; Si 2.09 -1.38 -0.68; Si 1.33 2.43 1.24; Si -2.03 0.04 2.27; Si -0.68 2.98 -0.58; N -3.04 0.54 0.94; N -0.95 1.24 2.87; Si -1.88 -2.65 0.66; N -2.15 2.31 -1.06; Si 0.66 -0.20 -3.27; H -0.45 0.71 -3.24; H 2.61 0.70 2.19; H -2.27 0.24 -2.63; N 2.01 1.46 2.47"}, "highest_top": {"distance_from_the_lowest_site_Å": 8.8, "film's_bonds_changed_since_then": {"broken": {"Si–H": 1, "Si–N": 4, "H–H": 1}, "made": {"Si–H": 1, "Si–N": 4, "N–H": 2}}, "neighbours_Å": "N 1.94, N 2.27, Si 2.60", "guest's_Bader_charge_e": 1.07, "cell's_moment_μB": 0, "highest_filled_level": {"over_the_film's_valence_edge_eV": 0.58, "share_on_the_guest": 0.47}, "film's_strain_energy_eV": 0.3, "atoms_within_3.6_Å_of_the_guest_xyz": "N -1.43 -0.99 0.86; N 1.08 0.63 1.89; H -0.84 -1.63 1.41; N -0.75 2.29 0.76; H 1.73 1.56 -1.08; Si 0.96 2.21 0.99; Si -1.97 -2.09 -0.51; H 2.03 -1.47 -1.60; H -1.05 2.78 -0.07; N 1.65 2.44 -0.57; H -0.69 -0.39 -3.06; N -0.86 -2.64 -1.71; H -2.98 1.28 -0.52; Si -0.03 0.42 3.30; Si 0.05 -1.65 -2.90; N -1.62 0.83 2.86; Si -2.65 -0.42 2.14; N 1.74 -1.51 -2.56"}, "hops": [{"top_eV": 2.81, "top_is": "the highest point of a pull or a band, as no saddle converged", "neighbours_at_the_top_Å": "N 1.80, N 1.85, N 2.03, N 2.04", "next_site_eV": 0.74, "neighbours_there_Å": "H 1.54, N 1.82, N 1.86, N 2.14", "guest_moves_Å": 0.3, "film's_largest_move_Å": 2.7, "lesser_sites_passed": 1}, {"top_eV": 2.72, "neighbours_at_the_top_Å": "H 1.55, H 1.74, H 1.81, N 1.94, N 2.08", "next_site_eV": 0.38, "neighbours_there_Å": "H 1.56, N 1.78, H 1.97, N 1.99, N 2.20", "guest_moves_Å": 3.7, "film's_largest_move_Å": 6.2, "lesser_sites_passed": 10}, {"top_eV": 2.1, "neighbours_at_the_top_Å": "H 1.56, N 2.04, N 2.05, N 2.08, N 2.22, Si 2.34", "next_site_eV": 0.17, "neighbours_there_Å": "H 1.55, N 1.79, N 1.98, H 2.02, N 2.21", "guest_moves_Å": 0.2, "film's_largest_move_Å": 1.0, "lesser_sites_passed": 4}, {"top_eV": 2.83, "neighbours_at_the_top_Å": "H 1.72, N 2.02, N 2.03", "next_site_eV": 1.77, "neighbours_there_Å": "N 2.04", "guest_moves_Å": 2.5, "film's_largest_move_Å": 1.6, "lesser_sites_passed": 1}, {"neighbours_at_the_top_Å": "N 1.94, N 2.27, Si 2.60", "next_site_eV": 1.95, "neighbours_there_Å": "N 2.00, N 2.11", "guest_moves_Å": 5.5, "film's_largest_move_Å": 1.1, "lesser_sites_passed": 3}, {"top_eV": 2.7, "neighbours_at_the_top_Å": "N 2.38", "next_site_eV": 2.42, "neighbours_there_Å": "N 2.00, H 2.07", "guest_moves_Å": 2.3, "film's_largest_move_Å": 1.6}], "film's_bonds_changed_at_the_end": {"broken": {"Si–H": 1, "Si–N": 4, "H–H": 1}, "made": {"Si–H": 1, "Si–N": 4, "N–H": 2}}, "lasting_change_in_the_film_eV": -4.47}}, "cell 4": {"search": "14 paths that a learned potential proposed, 667 pulls (107 of them drawing together atoms of the film that had lost a bond) and 19 bands met 302 sites and 104 converged saddles, in 31,652 force calls, of which the last 3,661 gained little or nothing.", "r²SCAN": {"lowest_site": {"film's_bonds_changed": {"broken": {"Si–N": 2, "N–H": 2}, "made": {"Si–N": 2, "N–H": 1}}, "neighbours_Å": "H 1.57, N 1.91, N 1.92, N 2.00", "guest's_Bader_charge_e": 2.45, "cell's_moment_μB": 0, "film's_strain_energy_eV": 6.31, "atoms_within_3.6_Å_of_the_guest_xyz": "H -0.74 -0.24 1.36; N 1.27 -1.42 -0.18; N 0.15 1.89 -0.30; N -0.99 -0.21 -1.72; H -1.43 0.70 -1.83; H -1.75 -0.89 -1.68; Si -1.21 2.84 0.16; Si 1.66 2.53 -0.84; Si 2.58 -1.53 0.99; Si 0.07 -0.64 -3.09; N 2.89 1.47 -0.07; Si 1.26 -2.68 -1.33; N -3.26 0.42 0.54; N 1.56 0.17 -2.95; N 2.56 -0.28 2.16; Si 2.77 1.36 1.67; H 1.69 2.21 2.19; N -1.68 2.52 1.85"}, "highest_top": {"distance_from_the_lowest_site_Å": 8.5, "film's_bonds_changed_since_then": {"broken": {"Si–N": 2, "N–H": 1}, "made": {"Si–N": 2, "N–H": 2}}, "neighbours_Å": "H 1.69, N 1.94, N 2.01", "guest's_Bader_charge_e": 1.65, "cell's_moment_μB": 0, "highest_filled_level": {"over_the_film's_valence_edge_eV": 0.85, "share_on_the_guest": 0.35}, "film's_strain_energy_eV": 3.19, "atoms_within_3.6_Å_of_the_guest_xyz": "H -0.30 -0.14 -1.65; N 1.36 -0.78 1.14; N -0.95 -0.70 1.62; N -0.84 -1.40 -1.24; H 2.15 -0.12 1.09; H -1.09 -1.70 1.46; Si 0.44 -0.55 2.71; Si -2.59 -1.03 -1.12; N -3.04 -0.01 0.24; Si -2.46 0.02 1.83; Si 0.17 -2.84 -1.44; Si 2.13 -2.35 0.89; N 0.53 1.12 3.06; N 1.88 -2.75 -0.81; H -0.10 3.12 1.61; N -2.23 1.66 2.22"}, "hops": [{"top_eV": 2.8, "neighbours_at_the_top_Å": "H 1.55, N 1.89, N 1.99, N 2.44", "next_site_eV": 1.67, "neighbours_there_Å": "H 1.54, N 1.86, N 1.98, N 2.07", "guest_moves_Å": 1.7, "film's_largest_move_Å": 1.6, "lesser_sites_passed": 2}, {"top_eV": 3.86, "neighbours_at_the_top_Å": "N 1.95, H 1.97, N 2.07", "next_site_eV": 2.34, "neighbours_there_Å": "N 1.91, N 2.18", "guest_moves_Å": 1.0, "film's_largest_move_Å": 3.5}, {"top_eV": 3.41, "neighbours_at_the_top_Å": "N 1.98, N 2.20", "next_site_eV": 2.72, "neighbours_there_Å": "N 2.07, N 2.15", "guest_moves_Å": 3.8, "film's_largest_move_Å": 1.3, "lesser_sites_passed": 2}, {"top_eV": 3.64, "neighbours_at_the_top_Å": "H 1.94", "next_site_eV": 2.74, "neighbours_there_Å": "N 2.06, N 2.19, N 2.22", "guest_moves_Å": 3.8, "film's_largest_move_Å": 1.3, "lesser_sites_passed": 1}, {"top_eV": 3.87, "neighbours_at_the_top_Å": "H 1.69, N 1.94, N 2.01", "next_site_eV": 0.71, "neighbours_there_Å": "H 1.57, N 1.83, N 1.91, N 1.96", "guest_moves_Å": 0.5, "film's_largest_move_Å": 3.0}, {"top_eV": 3.61, "neighbours_at_the_top_Å": "N 1.82, N 1.83, N 1.90, H 2.00, N 2.26", "next_site_eV": 3.3, "neighbours_there_Å": "N 1.80, N 1.89, N 1.93, N 1.99", "guest_moves_Å": 2.3, "film's_largest_move_Å": 2.1}], "film's_bonds_changed_at_the_end": {"broken": {"Si–N": 2, "N–H": 2}, "made": {"Si–N": 2, "Si–H": 2, "N–H": 2}}, "lasting_change_in_the_film_eV": 5.37}}}, "doubts": ["Some of these results are doubtful; see the notes after them."], "notes_on_the_results": {"doubts": ["The search in cell 3 was still finding lower chains or sites near its end.", "At the lowest site in cell 4, the guest binds to or undoes a flaw of the cell's own (N with 2 bonds), which may hold some of the charge, and may be rarer in a real film.", "In cell 4 the guest leaves the film damaged, so a lower way probably exists, which may be a collective one.", "In the single step over the highest top in cell 4, one of the film's atoms moves 3.0 Å, and the guest only 0.5 Å. That may be what frees the guest, or a lower chain may avoid it."]}, "run_times": ["further relaxations at one charge, in r²SCAN at the searches' cutoff, in our DFT code, 4 runs (133 atoms): 759 to 1,643 s each on 8 vCPUs (AMD EPYC, Intel Xeon).", "a stretch of the search for hops, in r²SCAN at the searches' cutoff, in our DFT code, 22 runs (133 atoms): 3 to 7,886 s each on 8 vCPUs (AMD EPYC, Intel Xeon).", "searches for saddles and their ends with a learned potential, and not DFT, 8 runs (133 atoms): 485 to 1,005 s each on one shared H100.", "saddles from proposed paths, in r²SCAN at the searches' cutoff, in our DFT code, 4 runs (133 atoms): 3,435 to 6,787 s each on 8 vCPUs (AMD EPYC).", "a stretch of the search for hops, in r²SCAN at the searches' cutoff, in our DFT code, 6 runs (133 atoms): 947 to 7,518 s each on 16 vCPUs (AMD EPYC, Intel Xeon, Intel Xeon 6975P-C).", "single points in r²SCAN, with the search for lower states, in our DFT code, 16 runs (132 to 133 atoms): 85 to 1,172 s each on 8 vCPUs (AMD EPYC, Intel Xeon, Intel Xeon 6975P-C).", "single points in r²SCAN, then r²SCAN+rVV10, then PBEsol, with the search for lower states, in our DFT code, 12 runs (133 atoms): 65 to 356 s each on 8 vCPUs (AMD EPYC, Intel Xeon).", "single points in HSE06, then DD-PBE0, with the search for lower states, in our DFT code, 2 runs (133 atoms): 145 to 249 s each on 16 vCPUs (Intel Xeon, Intel Xeon 6975P-C).", "single points in HSE06, then DD-PBE0, with the search for lower states, in our DFT code, 7 runs (133 atoms): 13 to 16 s each on one H100.", "relaxations of the film with the guest taken out, in r²SCAN at the searches' cutoff, in our DFT code, 4 runs (132 atoms): 167 to 1,606 s each on 4 vCPUs (AMD EPYC, Intel Xeon).", "single point with r²SCAN, then the RPA, in our DFT code, 3 runs (133 atoms): 35 to 36 s each on one H100.", "bands that could complete a lower chain, in r²SCAN at the searches' cutoff, in our DFT code, 2 runs (133 atoms): 47 to 55 s each on one H100.", "single points in HSE06, then DD-PBE0, with the search for lower states, in our DFT code, 3 runs (133 atoms): 13 s each on one H200.", "a stretch of the search for hops, in r²SCAN at the searches' cutoff, in our DFT code (133 atoms): 357 s on one H100."]}